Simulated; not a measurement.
{"formula": "BaSrGa3", "space_group": "Cmcm", "property": "surface energy and work function", "of": {"face": "(1 7 0)", "termination": "Ga, with Ga at 0.23 Å and BaGa at 0.37 Å beneath it as cut"}, "method": {"name": "r²SCAN on a slab", "program": "dft", "known_error": "In our r²SCAN tests, work functions were 0.2 eV too low on average and up to 0.7 (37 faces of 16 crystals), and five elements' mean surface energies within 21% of measurement; compounds' are untested."}, "notes": ["The surface stress is rough: in our test on one face of a metal, it went from 0.8 to 1.9 N/m with the mesh and the thickness.", "The cut breaks 12.5 Sr–Ga (3.45 to 3.54 Å), 8.3 Ba–Ga (3.45 to 4.11 Å), 2.1 Ba–Ba (4.40 Å) and 2.1 Ga–Ga (2.49 Å) bonds per nm², for the two new faces together.", "The slab is bare and stoichiometric. A learned potential (PET-OMat) chose its cut and starting positions, from which r²SCAN relaxed it, with its middle held. A reconstruction may have been missed, and no other thickness was tried."], "caution": "Some of these results are doubtful; see the notes after them.", "values": {"surface_energy_J_per_m2": 0.68, "work_function_eV": 3.02, "tensile_surface_stress_averaged_over_directions_N_per_m": 0.2, "outer_atoms_move_out_from_slab_middle_A": {"Ga": -0.22}}, "structure": {"cell": {"a": 4.846, "b": 28.187, "c": 4.362}, "sites": [["Ba", "4c", 0, 0.1975, 0.25], ["Sr", "4c", 0, 0.9346, 0.25], ["Ga", "4c", 0, 0.3432, 0.25], ["Ga", "4c", 0, 0.5219, 0.25], ["Ga", "4c", 0, 0.6103, 0.25]], "relaxed_in": "r²SCAN", "starting_structure": "a calculated one from the Alexandria database", "slab": {"atoms": 40, "thickness_A": 12.4, "surface_cell": {"a": 4.36, "b": 22.05, "gamma": 90.0}}}, "ground_state": {"method": "r²SCAN", "program": "dft", "energy_above_hull_meV_per_atom": 20, "magnetic_order": "none"}, "notes_on_the_results": {"notes": ["Those differ slightly, which adds to the error of any difference between the runs, and can by itself fail a check.", "Another cut of this face gives 0.71 J/m², as the mean of its two sides."]}, "run_times": {"this_property": ["The learned potential PET-OMat, first guess at the structure, which DFT may not use (10 atoms): 6 s on 4 vCPUs (AMD EPYC).", "The learned potential PET-OMat, screening and relaxations of candidate slabs, 3 runs (at most 112 atoms): from 1.9 min (1 face) to 4.2 min (15 faces) on 16 vCPUs (AMD EPYC), summing to 8.1 min.", "r²SCAN relaxation in a fixed cell, 4 runs (cell with vacuum): from 14 s (10 atoms, 72 k-points, 4 steps) to 4.8 min (40 atoms, 18 k-points, 9 steps) on 16 vCPUs (Intel Xeon), summing to 9.1 min.", "r²SCAN single point (10 atoms, 156 k-points, cell with vacuum): 80 s on 4 vCPUs (Intel Xeon).", "r²SCAN single point, 6 runs: from 26 s (10 atoms, 819 k-points) to 1.9 min (40 atoms, 36 k-points, cell with vacuum) on 16 vCPUs (Intel Xeon), summing to 7.1 min.", "Together these used 6.5 vCPU-hours.", "These runs were for 4 cuts of its faces together."]}}